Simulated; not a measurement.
{"formula": "MnScInS3", "space_group": "Cmcm", "property": "band gap and magnetic moments under pressure", "method": {"name": "r²SCAN, from cells of slightly less and more volume with the shape and atoms relaxed, at 0 K", "program": "dft", "known_error": "In our tests of r²SCAN on nine mostly stiff crystals without moments, the gap's dE/d ln V was on average 1.0 eV from the measured one and its dE/dP 7 meV per GPa, though a soft crystal's error per GPa can be many times that, and those tests say nothing of a magnet's slopes."}, "notes": ["The remaining notes are on the crystal's structure and ground state.", "r²SCAN can choose the wrong magnetic order, or give one to a crystal that really has none."], "caution": "Some of these results are doubtful; see the notes after them.", "values": {"gap_slope_with_pressure_meV_per_GPa": null, "gap_slope_with_log_volume_eV": null, "least_direct_gap_slope_with_log_volume_eV": null, "log_moment_slope_with_log_volume": -0.02, "hydrostatic_bulk_modulus_GPa": 21.4}, "structure": {"cell": {"a": 3.764, "b": 13.744, "c": 10.255}, "sites": [["Mn", "4c", 0, 0.4275, 0.25], ["Sc", "4a", 0, 0, 0], ["In", "4c", 0, 0.7163, 0.25], ["S", "4c", 0, 0.0414, 0.25], ["S", "8f", 0, 0.373, 0.0347]], "relaxed_in": "r²SCAN", "starting_structure": "a calculated one from the Alexandria database"}, "ground_state": {"method": "r²SCAN", "program": "dft", "energy_above_hull_meV_per_atom": 93, "band_gap_eV": 1.01, "magnetic_order": "antiferromagnetic"}, "notes_on_the_results": {"notes": ["With 2% less and more volume (steps of 0.02 in ln V), and the shape and atoms relaxed, in the same magnetic order, the pressure changes by +0.44 and −0.42 GPa, which is a bulk modulus of 21.4 GPa. Each 1% of volume changes a by 0.19%, b by 0.73% and c by 0.08%.", "The r²SCAN gap changes by −128 meV when squeezed and by +105 meV when stretched. Those make no single slope. The squeezed side alone gives a dE/d ln V of 6.39 eV and the stretched side 5.26, and neither counts as a result.", "The least direct gap changes by −92 meV when squeezed and by +80 meV when stretched. Those make no single slope. The squeezed side alone gives a dE/d ln V of 4.61 eV and the stretched side 4.02, and neither counts as a result.", "The integral of the spin density's size, which is 0.80 μB per atom, changes by +0.08% when squeezed and by −0.01% when stretched, so d ln m/d ln V is −0.02.", "The remaining notes are on the crystal's structure and ground state.", "Without a U, the gap in r²SCAN of a compound with moments on an open d shell can be several times too narrow."]}, "run_times": {"this_property": ["r²SCAN relaxation in a fixed cell, 7 runs (24 atoms, 90 k-points, spin-polarised): from 37 s (1 step) to 1.9 min (6 steps) on 16 vCPUs (AMD EPYC), summing to 9.0 min.", "r²SCAN single point with band energies, 3 runs (24 atoms, 90 k-points, bands at 30 k-points, spin-polarised): 33 to 42 s each on 16 vCPUs (AMD EPYC), summing to 1.9 min.", "Together these used 2.9 vCPU-hours."]}}